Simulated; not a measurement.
{"formula": "MoO2Cl2·H2O", "space_group": "Pmn2_1", "property": "Raman spectrum", "method": {"name": "harmonic modes at Γ, from force constants by displacements in r²SCAN+rVV10, and Born charges and Raman tensors by perturbation theory in r²SCAN, with Placzek's formula for a powder's areas at 532 nm and 300 K, off resonance", "program": "The DFT code, with our own scripts for the modes, their symmetries and their areas", "known_error": "In our tests on 40 insulators, half of 110 measured Raman lines were met within 1.4%, and nine in ten within 7%; the line of largest area was the one that is measured strongest in 8 of 10 crystals (whose spectra we took from memory), and no efficiency was set against a measured one."}, "notes": ["Strongest means of largest area. Widths aren't calculated, and a narrow line may stand taller.", "Only a few kinds of bond are examined in naming a mode's motion, so it may also stretch others.", "Stability away from Γ wasn't calculated.", "The remaining notes are on the crystal's structure and ground state.", "The gap in r²SCAN+rVV10 is typically 20 to 30% too narrow, by our tests."], "caution": "Some of these results are doubtful; see the notes after them.", "structure": {"cell": {"a": 9.088, "b": 3.864, "c": 6.831}, "sites": [["Mo", "2a", 0, 0.1929, 0], ["O", "2a", 0, 0.2403, 0.2435], ["O", "2a", 0, 0.2476, 0.6676], ["O", "2a", 0, 0.7458, 0.9695], ["H", "4b", 0.0858, 0.3271, 0.5963], ["Cl", "4b", 0.2504, 0.2696, 0.9376]], "relaxed_in": "r²SCAN+rVV10", "starting_structure": "a calculated one from the Materials Project"}, "values": {"lines_allowed_by_symmetry": 45, "strongest_line_cm-1": 771, "strongest_line_percent_of_area": 48, "strongest_line_efficiency_1e-9_per_cm_per_sr": 2600, "total_efficiency_1e-9_per_cm_per_sr": 5400, "lines": [{"frequency_cm-1": 59, "symmetry": "A1", "area_percent_of_strongest": "<1", "kinetic_energy_and_motion": "Mo 52%, Cl 26%, O 21%"}, {"frequency_cm-1": 59, "symmetry": "B2", "area_percent_of_strongest": "<1", "kinetic_energy_and_motion": "Mo 53%, O 27%, Cl 19%"}, {"frequency_cm-1": 61, "symmetry": "B1", "area_percent_of_strongest": 5, "kinetic_energy_and_motion": "Cl 68%, O 27%"}, {"frequency_cm-1": 68, "symmetry": "A2", "area_percent_of_strongest": "<1", "kinetic_energy_and_motion": "Cl 44%, Mo 38%, O 18%"}, {"frequency_cm-1": 84, "symmetry": "A2", "area_percent_of_strongest": "<1", "kinetic_energy_and_motion": "Cl 68%, O 19%"}, {"frequency_cm-1": 120, "symmetry": "A1", "area_percent_of_strongest": 3, "kinetic_energy_and_motion": "Cl 49%, O 40%"}, {"frequency_cm-1": 127, "symmetry": "B1", "area_percent_of_strongest": "<1", "kinetic_energy_and_motion": "Cl 98%"}, {"frequency_cm-1": 132, "symmetry": "A2", "area_percent_of_strongest": 5, "kinetic_energy_and_motion": "Cl 97%"}, {"frequency_cm-1": 144, "symmetry": "B2", "area_percent_of_strongest": "<1", "kinetic_energy_and_motion": "Cl 48%, O 38%"}, {"frequency_cm-1": 144, "symmetry": "A1", "area_percent_of_strongest": 2, "kinetic_energy_and_motion": "Cl 64%, Mo 17%, O 17%"}, {"frequency_cm-1": 148, "symmetry": "B2", "area_percent_of_strongest": "<1", "kinetic_energy_and_motion": "Cl 67%, O 18%"}, {"frequency_cm-1": 169, "symmetry": "B2", "area_percent_of_strongest": "<1", "kinetic_energy_and_motion": "O 41%, Cl 32%, Mo 18%"}, {"frequency_cm-1": 174, "symmetry": "A1", "area_percent_of_strongest": 15, "kinetic_energy_and_motion": "O 46%, Cl 26%, Mo 18%"}, {"frequency_cm-1": 177, "symmetry": "A2", "area_percent_of_strongest": 2, "kinetic_energy_and_motion": "O 57%, H 32%; shifts H₂O groups"}, {"frequency_cm-1": 203, "symmetry": "B1", "area_percent_of_strongest": "<1", "kinetic_energy_and_motion": "O 58%, H 24%"}, {"frequency_cm-1": 227, "symmetry": "A2", "area_percent_of_strongest": "<1", "kinetic_energy_and_motion": "O 78%"}, {"frequency_cm-1": 233, "symmetry": "B1", "area_percent_of_strongest": 10, "kinetic_energy_and_motion": "O 64%, H 20%"}, {"frequency_cm-1": 260, "symmetry": "A2", "area_percent_of_strongest": 4, "kinetic_energy_and_motion": "H 67%, O 21%; turns H₂O groups"}, {"frequency_cm-1": 266, "symmetry": "A1", "area_percent_of_strongest": 4, "kinetic_energy_and_motion": "O 77%, Mo 18%"}, {"frequency_cm-1": 268, "symmetry": "B2", "area_percent_of_strongest": 2, "kinetic_energy_and_motion": "O 79%, Mo 17%"}, {"frequency_cm-1": 272, "symmetry": "B1", "area_percent_of_strongest": 2, "kinetic_energy_and_motion": "H 70%, O 22%; turns H₂O groups"}, {"frequency_cm-1": 310, "symmetry": "A1", "area_percent_of_strongest": 8, "kinetic_energy_and_motion": "Cl 47%, O 40%"}, {"frequency_cm-1": 320, "symmetry": "A1", "area_percent_of_strongest": 1, "kinetic_energy_and_motion": "H 44%, O 26%, Cl 25%"}, {"frequency_cm-1": 322, "symmetry": "B2", "area_percent_of_strongest": "<1", "kinetic_energy_and_motion": "O 44%, H 35%, Cl 15%"}, {"frequency_cm-1": 332, "symmetry": "B1", "area_percent_of_strongest": "<1", "kinetic_energy_and_motion": "O 58%, Mo 35%"}, {"frequency_cm-1": 338, "symmetry": "B2", "area_percent_of_strongest": "<1", "kinetic_energy_and_motion": "Cl 64%, O 19%, H 16%"}, {"frequency_cm-1": 345, "symmetry": "A2", "area_percent_of_strongest": 1, "kinetic_energy_and_motion": "O 77%, Cl 21%"}, {"frequency_cm-1": 357, "symmetry": "B1", "area_percent_of_strongest": "<1", "kinetic_energy_and_motion": "Cl 61%, O 27%"}, {"frequency_cm-1": 358, "symmetry": "B2", "area_percent_of_strongest": "<1", "kinetic_energy_and_motion": "O 80%"}, {"frequency_cm-1": 362, "symmetry": "A1", "area_percent_of_strongest": 3, "kinetic_energy_and_motion": "O 83%"}, {"frequency_cm-1": 391, "symmetry": "A2", "area_percent_of_strongest": "<1", "kinetic_energy_and_motion": "Cl 43%, Mo 43%"}, {"frequency_cm-1": 401, "symmetry": "B2", "area_percent_of_strongest": "<1", "kinetic_energy_and_motion": "O 44%, H 30%, Mo 16%"}, {"frequency_cm-1": 410, "symmetry": "A1", "area_percent_of_strongest": 3, "kinetic_energy_and_motion": "O 41%, H 25%, Cl 17%"}, {"frequency_cm-1": 603, "symmetry": "B1", "area_percent_of_strongest": "<1", "kinetic_energy_and_motion": "H 85%; turns H₂O groups"}, {"frequency_cm-1": 609, "symmetry": "A2", "area_percent_of_strongest": "<1", "kinetic_energy_and_motion": "H 86%; turns H₂O groups"}, {"frequency_cm-1": 771, "symmetry": "B2", "area_percent_of_strongest": 16, "kinetic_energy_and_motion": "O 89%; stretches Mo–O"}, {"frequency_cm-1": 771, "symmetry": "A1", "area_percent_of_strongest": 100, "kinetic_energy_and_motion": "O 89%; stretches Mo–O"}, {"frequency_cm-1": 1003, "symmetry": "A1", "area_percent_of_strongest": 9, "kinetic_energy_and_motion": "O 87%; stretches Mo–O"}, {"frequency_cm-1": 1009, "symmetry": "B2", "area_percent_of_strongest": "<1", "kinetic_energy_and_motion": "O 87%; stretches Mo–O"}, {"frequency_cm-1": 1608, "symmetry": "B2", "area_percent_of_strongest": "<1", "kinetic_energy_and_motion": "H 92%; bends H₂O groups"}, {"frequency_cm-1": 1609, "symmetry": "A1", "area_percent_of_strongest": "<1", "kinetic_energy_and_motion": "H 92%; bends H₂O groups"}, {"frequency_cm-1": 3640, "symmetry": "A1", "area_percent_of_strongest": 4, "kinetic_energy_and_motion": "H 96%; stretches O–H symmetrically"}, {"frequency_cm-1": 3649, "symmetry": "B2", "area_percent_of_strongest": "<1", "kinetic_energy_and_motion": "H 96%; stretches O–H symmetrically"}, {"frequency_cm-1": 3714, "symmetry": "B1", "area_percent_of_strongest": 1, "kinetic_energy_and_motion": "H 92%; stretches O–H antisymmetrically"}, {"frequency_cm-1": 3715, "symmetry": "A2", "area_percent_of_strongest": "<1", "kinetic_energy_and_motion": "H 92%; stretches O–H antisymmetrically"}], "optical_modes_by_where_symmetry_allows_them": {"Raman": "10A2", "Raman and infrared": "13A1 + 9B1 + 13B2"}, "mean_electronic_permittivity": 3.57}, "ground_state": {"method": "r²SCAN+rVV10", "program": "dft", "energy_above_hull_meV_per_atom": 0, "magnetic_order": "none"}, "notes_on_the_results": {"notes": ["In the vibration at 771 cm⁻¹, with the largest move of an atom taken as 0.1 Å, the first-order changes of length include −0.01 to +0.11 Å for Mo–O (1.67 to 1.74 Å long, and changing most at 1.74).", "For the three strongest lines, the sites with at least 15% of the kinetic energy are: O3 (88%) in the A1 line at 771 cm⁻¹; O3 (88%) in the B2 line at 771 cm⁻¹; O2 (39%), Cl (26%) and Mo (18%) in the A1 line at 174 cm⁻¹. An element's sites are numbered in the structure's order.", "With a least direct gap of only 2.66 eV in r²SCAN+rVV10, the Raman strengths are rough, and in our test a gap of 1.2 eV gave ZnO the wrong strongest line. They grow fast as a gap narrows, so any error in the gap shows in them, and a laser of 2.33 eV that is near the real gap, or above it, gives other strengths, by resonance.", "Polar modes are given at their transverse frequencies, with only the Raman area that is scattered within about 15 cm⁻¹ of those. Their longitudinal and oblique waves scatter at other frequencies, up to 3734 cm⁻¹, and are left out of the lines, the total and the shares."]}, "run_times": {"this_property": ["r²SCAN+rVV10 finite-difference Γ-point phonons with their ground state (16 atoms, 60 k-points): 88 s on 16 vCPUs (AMD EPYC).", "r²SCAN DFPT permittivity and Born charges with their ground state (16 atoms, 60 k-points, further k-points of its own for the field's response): 16 s on 16 vCPUs (AMD EPYC).", "r²SCAN DFPT Raman tensors and χ⁽²⁾ with their ground state (16 atoms, 72 k-points, further k-points of its own for the field's response): 43 s on 16 vCPUs (AMD EPYC).", "Together these used 39 vCPU-minutes."]}}